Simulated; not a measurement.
{"formula": "Ca4Co3In16", "space_group": "P4/mmm", "property": "Bader charges", "method": {"name": "r²SCAN, with Bader's analysis of the density", "program": "our DFT code", "known_error": "In our tests on over 100 crystals, our DFT code's and VASP's mean charges of an element differed by 0.01 e in the median, and by about 0.3 e at most, in perchlorates, where our DFT code's match a calculation with all the electrons."}, "notes": ["Sites are numbered by element in the order of the structure's list, and are given only where an element's atoms differ by 0.05 e or more.", "A Bader charge is not an oxidation state: in a salt it's usually smaller, and in an alloy it also counts how the atoms share the space.", "Our own script averages the atoms' charges, and gives any maximum of the density on a bond between two like atoms of a non-metal or metalloid to those atoms.", "Electrons between the atoms, as in an electride, count as an atom's unless the density has a maximum there.", "The remaining notes are on the crystal's structure and ground state.", "r²SCAN puts the magnetic metals Cr, Fe and Co too low in energy beside many of their compounds, so one that has been made can seem unstable, most of all where that element is among its competing phases."], "caution": "The crystal's structure or ground state is in some doubt; see the notes after the results.", "values": {"mean_charges_e": {"Ca": 1.3, "Co": -0.48, "In": -0.24}, "charges_of_unlike_sites_e": {"Co1": -0.54, "Co2": -0.45, "In1": -0.38, "In2": -0.52, "In3": -0.3, "In4": -0.09}, "mean_basin_volumes_Å3": {"Ca": 14.4, "Co": 16.4, "In": 26.4}}, "structure": {"cell": {"a": 6.573, "c": 12.24}, "sites": [["Ca", "4i", 0, 0.5, 0.1937], ["Co", "1a", 0, 0, 0], ["Co", "2e", 0, 0.5, 0.5], ["In", "2g", 0, 0, 0.2072], ["In", "2h", 0.5, 0.5, 0.2003], ["In", "4j", 0.271, 0.271, 0], ["In", "8r", 0.2497, 0.2497, 0.3823]], "relaxed_in": "r²SCAN", "starting_structure": "a calculated one from the Alexandria database"}, "ground_state": {"method": "r²SCAN", "program": "our DFT code", "energy_above_hull_meV_per_atom": 52, "magnetic_order": "antiferromagnetic"}, "notes_on_the_results": {"notes": ["The remaining notes are on the crystal's structure and ground state.", "Only some starts reach its moments, and DFT often gives such a metal moments that the real one lacks, so this one's may not be real."]}, "run_times": {"this_property": ["Our DFT code, r²SCAN single point with Bader charges (46 atoms, 98 k-points, spin-polarised): 4.5 min on 16 vCPUs (Intel Xeon)."]}}